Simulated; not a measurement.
{"material": "amorphous Sb₂₈Ge₁₉Te₃₂Se₂₁", "family": "infrared chalcogenide glasses", "design": {"base": "Te", "second": "Ge", "second_percent": 19, "third": "Sb", "third_percent": 28, "fourth": "Se", "fourth_percent": 21}, "nominal_atomic_percent": {"Ge": 19.0, "Sb": 28.0, "Se": 21.0, "Te": 32.0}, "method": "A learned potential (a NEP) cooled 6 melts of about 100 atoms (starting temperature 1200 K) at 0.7 K/ps, under 0.3 GPa, and another, PET-MAD, annealed them. r²SCAN+rVV10 then relaxed each glass's atoms and volume at 0 K. The melts were cooled under a load, which was chosen to bring six trial glasses near their measured densities. So fast a quench leaves more disorder than a real glass has, and the composition may really crystallise or unmix. The cells were relaxed in r²SCAN+rVV10 at one k-point, without spin, first by VASP and then more tightly by our DFT code, which moved a cell's atoms by up to 1.44 Å. The density, the neighbours, the spectrum and HSE06's levels are our DFT code's, of the cells as it left them. The moduli, the formation energy and any dielectric constant are VASP's, of the cells as VASP had left them. A cell counts as relaxed if no force is over 0.15 eV/Å. A learned potential proposes how the ions follow a strain or a field, and directions in which it slides are pinned. That can leave one cell's modulus a fifth too high. The moduli are Voigt's averages, an upper bound. Neighbours are counted within 0.4 Å of the sum of their covalent radii but not across four-membered rings, and their means are over the atoms. The mean bond length averages each kind of bond's median. The formation energy is from the elements' crystals and molecules, whose runs had their own cutoff and k-meshes, with no correction. The electrons' responses are plain r²SCAN's. The spectrum is our DFT code's, of independent electrons on a 2×2×2 mesh, with the empty bands raised by HSE06's shift. Tauc's line is fitted where α is 100,000 to 400,000 per cm. The index is at 1550 nm, from that spectrum alone. The index leaves out the defects' absorption, below the Tauc gap or under 0.25 eV in r²SCAN. A nearly gapless cell's index can be a fifth from the others'. In plain r²SCAN the mean gap of the cells is 0.45 eV at Γ, but 0.31 eV on the spectrum's mesh, so a gap at Γ can overstate a cell's band gap.", "check_against_measurements": {"summary": "Against measurements on chalcogenide films and glasses, this method's mean error, and its root-mean-square error in a change, were: density 3% low and 4% (32 cases, and 1 with no value); Young's modulus 14% low and 20% (32 cases); index 7% high and 11% (18 cases); dielectric constant κ 4% high and 24% (8 cases, and 2 with no value); Tauc gap 22% low and 29% (27 cases). Over amorphous materials of all sorts, they were 1% high and 2% for 50 bond lengths, and 1% high and 13% for 53 coordination numbers. Between like materials the Tauc gap did no better than predicting no change. There were too few cases to judge dielectric constant κ. No formation energy or thermal conductivity was compared. The check didn't have our DFT code's relaxation, spectra and levels, so the errors with those are untested.", "properties": {"density": {"bar": "met", "least_change_taken_as_resolved": "10%"}, "Young's modulus": {"bar": "missed, with an error in a change of 20%, against a bar of 13% and 44% for predicting no change", "least_change_taken_as_resolved": "22%"}, "refractive index": {"bar": "missed, with an error in a change of 11%, against a bar of 3.5% and 22% for predicting no change", "least_change_taken_as_resolved": "13%"}, "mean bond length": {"bar": "missed, with an error in a change of 2.7% among films, against a bar of 2% and 22% for predicting no change", "least_change_taken_as_resolved": "4%"}, "mean coordination number": {"bar": "missed, with an error in a change of 13% (15% among films), against a bar of 10% and 69% for predicting no change", "least_change_taken_as_resolved": "17%"}}, "failed": {"Tauc gap, between like materials": "an error in a change of 29%, against a bar of 9% and 24% for predicting no change"}}, "caution": "Some of these results are doubtful; see the notes after them.", "density_g_per_cm3": {"mean": 5.519, "standard_error": 0.045, "cells": 5}, "youngs_modulus_gpa": null, "refractive_index": null, "tauc_gap_ev": {"mean": 0.643, "standard_error": 0.048, "cells": 5}, "mean_coordination": {"mean": 2.796, "standard_error": 0.022, "cells": 5}, "mean_bond_length_angstrom": {"mean": 2.712, "standard_error": 0.008, "cells": 5}, "formation_energy_ev_per_atom": {"mean": -0.035, "standard_error": 0.002, "cells": 5}, "reuss_lower_bound_on_youngs_modulus_gpa": null, "neighbours": {"Ge": {"Ge": {"number": 0.484, "median_distance_angstrom": 2.54}, "Sb": {"number": 0.358, "median_distance_angstrom": 2.712}, "Se": {"number": 1.347, "median_distance_angstrom": 2.434}, "Te": {"number": 1.432, "median_distance_angstrom": 2.682}}, "Sb": {"Ge": {"number": 0.243, "median_distance_angstrom": 2.712}, "Sb": {"number": 0.557, "median_distance_angstrom": 2.944}, "Se": {"number": 0.75, "median_distance_angstrom": 2.664}, "Te": {"number": 1.671, "median_distance_angstrom": 2.883}}, "Se": {"Ge": {"number": 1.219, "median_distance_angstrom": 2.434}, "Sb": {"number": 1.0, "median_distance_angstrom": 2.664}}, "Te": {"Ge": {"number": 0.85, "median_distance_angstrom": 2.682}, "Sb": {"number": 1.462, "median_distance_angstrom": 2.883}}}, "spectrum": {"note": "Near and below the gap it includes the defect states that so fast a quench leaves. There one cell's transition can dominate, and so coarse a mesh can exaggerate it. Points that those lowest transitions dominate are left out.", "photon_energy_ev": [0.1, 1.1, 1.6, 2.1, 2.6, 3.1, 3.6], "epsilon_2": [0.0, 6.538, 11.899, 15.584, 17.682, 16.951, 15.163]}, "each_cells_hse06_gap_between_levels_at_gamma_ev": [0.846, 0.615, 0.346, 0.586, 0.854], "hse06_shift_of_the_spectrum_ev": 0.267, "each_cells_refractive_index": null, "notes_on_the_results": {"why_null": "Values of youngs_modulus_gpa, reuss_lower_bound_on_youngs_modulus_gpa, refractive_index and each_cells_refractive_index that aren't known to be sound are left out.", "remarks": ["1 of the 6 melts ended with crystallites or stacked layers, and is left out.", "Cell 1 gave no response to a field. The electrons didn't reach self-consistency.", "Cell 2 gave no response to a field. As VASP had left it, its ε∞ was very uneven or far too large, as a level in the gap can make it, and is left out.", "Cell 3 gave no response to a field. As VASP had left it, its gap in r²SCAN is under 0.25 eV, which is too narrow for a finite field.", "Cell 4 gave no response to a field. As VASP had left it, its ε∞ was very uneven or far too large, as a level in the gap can make it, and is left out.", "HSE06's highest filled and lowest empty levels at Γ may be a defect's.", "HSE06's shift is how much further apart it puts the six levels on each side of the gap, on average, than r²SCAN does.", "Tauc's line is fitted to the cells' mean r²SCAN spectrum of independent electrons, raised by HSE06's shift, where α is 100,000 to 400,000 cm⁻¹.", "The cells that have a spectrum have a mean density of 5.519 g/cm³."]}, "run_times": ["melt and quench on a learned NEP in LAMMPS, and an anneal on PET-MAD-S 1.6, 6 runs (100 atoms): 670 to 1,170 s each on 4 vCPUs (AMD EPYC, Intel Xeon).", "r²SCAN+rVV10 relaxation in our DFT code, 5 runs (100 atoms): 90 to 591 s each on 8 vCPUs (AMD EPYC, Intel Xeon).", "r²SCAN optical spectrum and HSE06 levels in our DFT code, 5 runs (100 atoms): 116 to 322 s each on 16 vCPUs (AMD EPYC, Intel Xeon)."]}